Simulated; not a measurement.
{"material": "amorphous Ti₄₄Si₃₃Ta₂₃ oxide", "family": "optical oxide films and glasses", "design": {"base": "Ti", "second": "Si", "second_percent": 33, "third": "Ta", "third_percent": 23, "fourth": null, "fourth_percent": 0}, "nominal_atomic_percent": {"O": 67.9, "Si": 10.59, "Ta": 7.38, "Ti": 14.13}, "method": "One cell of this glass, which learned potentials quenched from the melt and DFT then relaxed. One cell's values scatter about the glass's. Springs kept the hot anions from pairing. So fast a quench leaves more disorder than a real glass has, and the composition may really crystallise or unmix. VASP then calculated the cells in r²SCAN+rVV10 at one k-point, without spin. A learned potential proposes how the ions follow a strain or a field, and directions in which it slides are pinned. That can leave one cell's modulus a fifth too high. The moduli are Voigt's averages, an upper bound. Neighbours are counted within 1.32 times the cation's usual distance to its three nearest anions, and their means are over the cations. The mean bond length averages each kind of bond's median. The formation energy is from the elements' crystals and molecules, with no correction. The electrons' responses are plain r²SCAN's. The spectrum is of independent electrons on a finer mesh, with the empty bands raised by HSE06's shift. Tauc's line is fitted where α is 30,000 to 200,000 per cm, and no gap is given where it ends well below the cells' lowest transitions. The index is at 633 nm, from ε∞ in a finite field, with that spectrum's dispersion.", "check_against_measurements": {"summary": "Against measurements on dense films and bulk glasses of oxides and oxynitrides, this method's mean error, and its root-mean-square error in a change, were: density 1% low and 5% (45 cases); Young's modulus 18% low and 21% (29 cases); index 1% high and 3% (34 cases); dielectric constant κ 3% low and 37% (76 cases); Tauc gap 13% low and 23% (31 cases, and 1 with no value). Over amorphous materials of all sorts, they were 1% high and 2% for 50 bond lengths, and 1% high and 13% for 53 coordination numbers. No formation energy or thermal conductivity was compared.", "properties": {"density": {"bar": "met", "least_change_taken_as_resolved": "12%"}, "Young's modulus": {"bar": "missed, with an error in a change of 21% (23% among films), against a bar of 11% and 64% for predicting no change", "least_change_taken_as_resolved": "26%"}, "refractive index": {"bar": "missed, with an error in a change of 4.1% among films, against a bar of 3.5% and 19% for predicting no change", "least_change_taken_as_resolved": "7%"}, "dielectric constant κ": {"bar": "missed, with an error in a change of 37% (45% among films), against a bar of 15% and 90% for predicting no change", "least_change_taken_as_resolved": "57%"}, "Tauc gap": {"bar": "missed, with an error in a change of 23%, against a bar of 9% and 39% for predicting no change", "least_change_taken_as_resolved": "26%"}, "mean bond length": {"bar": "missed, with an error in a change of 2.7% among films, against a bar of 2% and 22% for predicting no change", "least_change_taken_as_resolved": "4%"}, "mean coordination number": {"bar": "missed, with an error in a change of 13% (15% among films), against a bar of 10% and 69% for predicting no change", "least_change_taken_as_resolved": "17%"}}}, "atoms_in_the_cell": {"O": 67, "Si": 11, "Ta": 6, "Ti": 15}, "density_g_per_cm3": 4.137, "youngs_modulus_gpa": 86.406, "mean_coordination": 4.844, "mean_bond_length_angstrom": 1.832, "formation_energy_ev_per_atom": -3.102, "static_dielectric_constant": 13.094, "refractive_index": 1.987, "tauc_gap_ev": 4.489, "bulk_modulus_gpa": 66.032, "shear_modulus_gpa": 33.702, "electronic_dielectric_constant": 3.783, "hse06_gap_between_levels_at_gamma_ev": 4.458, "failures": [], "structure_from_the_learned_potential": {"cubic_cell_side_angstrom": 10.991, "positions_angstrom": {"O": [[5.344, 7.048, 2.222], [10.46, 8.353, 4.634], [10.413, 9.675, 8.338], [9.267, 1.478, 9.365], [10.984, 6.618, 1.543], [4.006, 3.517, 4.729], [6.813, 4.339, 2.346], [9.971, 0.613, 0.829], [7.811, 7.459, 3.902], [0.288, 3.284, 9.896], [7.608, 0.797, 5.695], [2.528, 7.618, 9.402], [7.542, 10.66, 8.013], [3.707, 9.86, 10.591], [10.584, 4.878, 5.706], [4.132, 3.02, 2.241], [5.893, 1.781, 3.764], [5.018, 7.151, 10.067], [9.802, 1.969, 6.793], [2.539, 2.657, 0.17], [9.221, 8.793, 1.966], [8.207, 3.274, 5.195], [3.323, 1.138, 3.845], [5.326, 3.352, 9.05], [8.575, 9.768, 10.329], [9.331, 0.112, 3.461], [0.258, 3.017, 1.503], [7.382, 8.142, 8.543], [9.503, 4.746, 8.168], [3.581, 10.33, 6.112], [8.668, 2.368, 2.562], [5.048, 9.574, 2.012], [3.143, 1.51, 8.973], [9.537, 4.816, 3.084], [2.747, 7.424, 1.697], [2.631, 10.194, 8.519], [10.9, 2.306, 4.274], [5.987, 9.879, 10.007], [7.324, 2.612, 7.604], [1.034, 0.524, 2.632], [2.705, 9.624, 3.211], [4.875, 1.647, 6.992], [6.938, 5.52, 9.034], [6.879, 0.43, 1.457], [1.673, 5.091, 0.225], [0.876, 10.891, 10.135], [3.666, 5.443, 8.519], [0.473, 8.265, 10.628], [4.646, 4.422, 0.243], [3.392, 5.783, 5.954], [0.21, 10.545, 5.865], [1.201, 8.191, 7.217], [1.86, 1.685, 6.547], [9.722, 6.994, 7.175], [8.162, 6.238, 1.497], [7.14, 10.055, 3.776], [6.037, 9.542, 6.221], [4.182, 8.096, 7.395], [4.95, 1.658, 0.08], [4.359, 8.177, 4.667], [9.251, 6.874, 10.082], [5.692, 5.586, 4.519], [1.063, 5.628, 7.688], [5.49, 4.254, 6.691], [8.665, 9.414, 5.929], [3.278, 0.41, 1.309], [8.714, 3.826, 10.904]], "Si": [[10.533, 5.556, 7.159], [8.245, 2.163, 6.366], [4.371, 2.359, 3.681], [7.415, 10.308, 6.437], [2.584, 0.159, 2.775], [5.706, 2.906, 7.566], [4.106, 2.937, 0.651], [1.152, 3.566, 0.266], [4.622, 4.824, 5.456], [7.41, 9.597, 9.238], [4.514, 9.021, 6.032]], "Ta": [[7.456, 0.827, 3.186], [1.088, 9.097, 8.99], [5.22, 10.788, 0.641], [5.164, 5.202, 9.597], [8.86, 9.066, 3.785], [6.693, 6.19, 3.014]], "Ti": [[8.463, 4.126, 1.74], [3.259, 0.755, 7.239], [1.51, 6.896, 0.557], [9.505, 7.342, 0.883], [8.37, 6.603, 8.628], [10.57, 8.865, 6.363], [3.941, 8.327, 2.855], [10.518, 1.441, 2.32], [4.17, 8.496, 9.315], [2.629, 0.463, 10.257], [9.912, 0.027, 10.139], [9.548, 3.285, 9.441], [0.267, 1.31, 5.835], [2.64, 6.507, 7.46], [9.812, 3.81, 4.487]]}}, "structure_relaxed_by_dft": {"cubic_cell_side_angstrom": 10.853, "positions_angstrom": {"O": [[5.042, 6.655, 2.368], [10.443, 8.151, 4.737], [10.526, 9.498, 8.442], [9.315, 1.219, 9.278], [10.392, 6.719, 1.617], [3.961, 3.43, 4.744], [6.705, 4.433, 1.412], [10.19, 0.36, 0.968], [7.774, 7.086, 3.938], [0.244, 3.205, 9.505], [7.582, 0.795, 5.718], [2.699, 7.522, 9.175], [7.54, 10.509, 8.124], [3.458, 9.652, 10.292], [10.37, 5.241, 5.38], [4.106, 2.762, 2.231], [5.958, 1.872, 3.888], [5.073, 6.933, 10.225], [9.866, 2.038, 6.584], [2.139, 2.573, 0.322], [9.223, 8.971, 2.228], [8.122, 3.283, 5.039], [3.523, 0.949, 4.014], [5.506, 3.188, 9.089], [8.542, 9.435, 10.405], [9.238, 0.507, 3.652], [10.56, 3.142, 1.274], [7.264, 7.983, 8.541], [9.444, 4.722, 7.842], [3.622, 10.186, 5.978], [8.317, 2.108, 2.074], [4.747, 9.082, 1.948], [2.807, 2.046, 8.424], [8.763, 4.848, 2.752], [2.383, 7.031, 2.101], [2.696, 10.489, 8.197], [10.609, 2.753, 3.97], [5.87, 9.653, 10.005], [7.506, 2.602, 7.562], [1.025, 0.729, 3.31], [2.53, 9.343, 3.444], [5.017, 1.547, 6.995], [6.916, 5.414, 8.975], [6.339, 0.386, 1.569], [1.28, 5.093, 0.19], [1.055, 0.056, 9.991], [3.81, 5.346, 8.424], [0.716, 8.319, 10.641], [4.185, 4.263, 0.214], [3.622, 5.755, 5.878], [0.267, 10.485, 5.881], [1.453, 8.21, 7.167], [1.87, 1.773, 5.958], [9.75, 7.069, 7.21], [7.557, 7.03, 1.29], [7.126, 9.831, 3.771], [6.079, 9.48, 6.214], [4.339, 8.0, 7.384], [4.321, 1.48, 10.714], [4.452, 7.991, 4.71], [9.259, 6.732, 10.018], [5.896, 5.141, 4.312], [1.177, 5.572, 7.398], [5.588, 4.126, 6.659], [8.662, 9.308, 5.986], [3.103, 0.241, 1.601], [8.561, 3.665, 10.29]], "Si": [[10.481, 5.625, 6.94], [8.305, 2.182, 6.198], [4.39, 2.27, 3.729], [7.439, 10.217, 6.53], [2.502, 0.043, 3.104], [5.842, 2.82, 7.574], [3.743, 2.804, 0.688], [0.806, 3.565, 0.137], [4.766, 4.695, 5.386], [7.337, 9.397, 9.3], [4.594, 8.906, 6.016]], "Ta": [[7.296, 0.736, 3.191], [1.477, 9.091, 9.015], [4.763, 10.458, 0.768], [5.163, 5.026, 9.624], [8.732, 8.651, 3.979], [6.653, 5.924, 2.703]], "Ti": [[8.38, 3.728, 1.271], [3.258, 0.904, 6.831], [1.131, 6.809, 0.849], [9.077, 7.739, 0.801], [8.353, 6.457, 8.584], [10.639, 8.797, 6.422], [3.709, 7.947, 3.011], [10.296, 1.412, 2.36], [4.447, 8.268, 9.304], [2.689, 0.901, 9.684], [10.017, 10.695, 10.035], [9.419, 3.053, 8.884], [0.325, 1.307, 5.287], [2.772, 6.458, 7.365], [9.527, 4.142, 4.244]]}}, "run_times": ["melt and quench on the learned potential PET-MAD-S 1.6, 5 runs (96 to 103 atoms): 7,433 to 8,847 s each on 4 vCPUs (AMD EPYC).", "r²SCAN+rVV10 relaxation in VASP, 6 runs (96 to 103 atoms): 530 to 3,626 s each on 16 vCPUs (AMD EPYC, Intel Xeon).", "r²SCAN response to a field in VASP, 4 runs (99 to 103 atoms): 1,497 to 1,653 s each on 16 vCPUs (AMD EPYC, Intel Xeon).", "r²SCAN+rVV10 force constants in VASP, 4 runs (99 to 103 atoms): 579 to 944 s each on 16 vCPUs (AMD EPYC, Intel Xeon).", "r²SCAN+rVV10 elastic constants in VASP, 5 runs (96 to 103 atoms): 806 to 1,267 s each on 16 vCPUs (AMD EPYC, Intel Xeon).", "HSE06 levels in VASP, 4 runs (99 to 103 atoms): 146 to 345 s each on 16 vCPUs (AMD EPYC, Intel Xeon).", "r²SCAN optical spectrum in VASP, 4 runs (99 to 103 atoms): 466 to 949 s each on 16 vCPUs (AMD EPYC, Intel Xeon).", "melt and quench on the learned potential PET-MAD-S 1.6 (with VASP's single points, to correct its pressure) (100 atoms): 5,406 s on 4 vCPUs (AMD EPYC).", "r²SCAN response to a field in VASP (again, by damped steps, as the Born charges had missed their sum rule) (100 atoms): 1,855 s on 16 vCPUs (Intel Xeon).", "r²SCAN+rVV10 elastic constants in VASP, with no result: 998 s on 16 vCPUs (AMD EPYC)."]}